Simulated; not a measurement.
{"film": "amorphous Ga–Zn oxide (Ga:Zn = 2:1)", "defect": "an oxygen vacancy", "method": "Plane-wave PAW DFT in VASP 6.6.1, with the potentials In_d, Ga_d_GW, Zn, O and H, at 450 eV, in a periodic amorphous cell of about 72 metal atoms, made self-consistent at the one k-point (¼, ¼, ¼). Each run begins with a rough one in PBEsol, which in a charged cell gives a BRMIX warning, as it starts from neutral atoms. Every run is a single point at a structure that r²SCAN relaxed in our DFT code, in a cell that a learned potential had quenched. A defect's structure is a minimum from a search about one site. It needn't be the lowest there, nor its charge the stable one. The cell has one defect for about 100 O, and a uniform background cancels any charge. Its O are matched to the perfect film's by the least movement, which also names any vacant site, and a distance from the defect is from the nearest of that site and its H. r²SCAN and LAK are meta-GGAs, and HSE06 is a screened hybrid. A quadrupole coupling, as NMR sees it, is C_Q = eQV_zz/h, where V_zz is the largest principal value in size of the electric field gradient at the nucleus, with the atoms at rest and no spin. η is that tensor's asymmetry, from 0 to 1, and near 1 the sign of C_Q means little. Q is 2.85783 for ²H, −25.58 for ¹⁷O, 772 for ¹¹⁵In, 107 for ⁷¹Ga and 122 for ⁶⁷Zn, in mb (Pyykkö, Mol. Phys. 116, 1328, 2018), the last good to 8%. The cores are frozen, so their polarisation is left out. The atoms described are any H, any hydroxyl's O, the nearest metal to any H on metal and, where electrons are trapped, the nearby metal or pair of metals whose spheres gain most s electrons in r²SCAN. Beside an H, those must also match the metals that hold the electrons in our DFT code. If that leaves no O or no metal, the most changed one is added, which is that within 4 Å whose 1s level the defect moves most, up or down. In, Ga and Zn count as bonded to O within 2.65, 2.35 and 2.5 Å, and to H within 2.45, 2.2 and 2.25, and H to O within 1.3.", "film's_making": "The film is modelled by 8 cubic, periodic and stoichiometric cells of 168 atoms, with no surface and no hydrogen of their own. A learned potential cooled each from a melt, at 10 K/ps from 1,900 to 700 K, at no pressure. r²SCAN relaxed the cells to zero pressure, though a cube keeps a shear stress of about 1 GPa, and aged them: it put a vacancy (neutral, and +2) or a proton at each O, or a hydride beside each metal atom, relaxed, undid that and relaxed again, and kept any form that was over 0.04 eV lower with no O–O or metal–metal bond. A wider search can still find lower ones. A sputtered or ALD film isn't made so, and its structure may differ.", "known_errors": "Against PySCF's r²SCAN with all electrons in 11 small molecules, the gradients at In, Ga and Zn were on average 10 to 12% too small with the usual potentials, and 2 to 4% with semicore ones, which free the next s and p shells. With either they were about 4% too small at O, and 3% too large at H. In four cells of amorphous InGaZnO₄, semicore potentials raised In's by 10%, Ga's by 9% and Zn's by 4%. No value here is corrected for that. In five defects' cells with the usual potentials, a cutoff of 600 eV or four k-points moved an element's in r²SCAN by under 1% on average. No larger cell was tried, and no second code has repeated a film.", "lab_check": "Against seven measured couplings of Zn, Ga and O in crystalline oxides and hydroxides, r²SCAN's median miss was 20%, which misses our bar of 15%, LAK's 20% and HSE06's 18%. r²SCAN's were 20 to 26% too small at three Ga, 43% at the one Zn, and up to 17% too large at three O. With semicore potentials, which we tried afterwards, its median miss was 18%. We found none at In or H, or in a film.", "series": "Quadrupole couplings: oxygen vacancies in amorphous Ga–Zn oxide (Ga:Zn = 2:1)", "cell": {"name": "cell 4, site 103", "atoms_with_no_defect": "Ga48 Zn24 O96", "side_Å": 12.8, "film's_density_g/cm³": 5.08}, "charge": "0", "metals_about_the_vacant_site_in_the_perfect_film": "Ga3", "atoms_within_4_Å_of_the_defect_or_described_below,_by_their_numbers_in_this_cell,_xyz_in_Å": "the vacant site: 0.00 0.00 0.00; Ga 31: 1.43 -0.07 0.20; O 93: 0.22 0.12 1.58; O 120: 0.86 -0.36 -1.53; Ga 30: -0.95 -0.57 -1.85; O 86: -1.71 -1.70 -0.59; O 78: -1.78 1.06 -1.83; Ga 40: -1.19 1.17 2.21; O 118: 2.60 1.35 0.35; O 115: 2.43 -1.22 1.26; O 162: 0.76 2.58 -1.55; O 155: -2.56 -0.05 1.92; Zn 55: 1.60 1.16 -2.61; Ga 23: -0.75 -3.23 -0.04; Ga 24: -3.16 -0.98 0.46; Zn 49: 1.45 -0.63 2.96; O 92: -1.68 2.70 1.17; O 141: 1.12 -3.32 -0.29; Ga 28: 2.11 2.97 -0.37; O 112: -1.13 -3.06 1.74; Zn 67: -2.30 2.81 -0.73; O 160: -0.95 -1.52 -3.47", "nuclei": [{"nucleus": "¹⁷O of atom 160", "is": "the most changed O within 4 Å", "neighbours_(and_how_many_O_each_metal_has)": "Ga at 1.87 Å (4 O), Ga at 1.87 Å (4 O), Zn at 1.92 Å (4 O)", "from_the_defect_Å": 3.9, "in_the_perfect_film": "Ga at 1.82 Å (4 O), Ga at 1.95 Å (5 O), Zn at 1.98 Å (4 O)", "moved_from_there_Å": 0.18, "in_the_perfect_film_in_r²SCAN": {"C_Q_MHz": 6.17, "η": 0.73}, "C_Q_MHz": {"r²SCAN": 7.04, "LAK": 6.71, "HSE06": 7.18}, "η": {"r²SCAN": 0.39, "LAK": 0.36, "HSE06": 0.42}}, {"nucleus": "⁷¹Ga of atom 40", "is": "a metal with a share of the trapped electrons", "neighbours": "O at 1.86, 1.87 and 1.92 Å; nearest metal Ga at 2.43 Å", "from_the_defect_Å": 2.77, "in_the_perfect_film": "O at 1.83, 1.83, 1.84 and 1.88 Å; nearest metal Ga at 3.18 Å", "moved_from_there_Å": 0.99, "s_electrons_gained_in_r²SCAN": 0.1, "in_the_perfect_film_in_r²SCAN": {"C_Q_MHz": 6.2, "η": 0.24}, "C_Q_MHz": {"r²SCAN": -20.7, "LAK": -22.2, "HSE06": -21.6}, "η": {"r²SCAN": 0.73, "LAK": 0.66, "HSE06": 0.7}}], "other_atoms_within_4_Å": {"columns": "the atom (and its neighbours), its distance from the defect in Å, C_Q in MHz in the perfect film in r²SCAN, the same here in r²SCAN, LAK and HSE06, and η here in r²SCAN", "rows": ["Ga 31 (4 O, was 5 O) 1.45 -12.4 11.6 11.7 12.2 0.89", "O 93 (Ga2Zn) 1.60 6.11 5.15 4.81 5.31 0.36", "O 120 (Ga2Zn, was Ga2Zn2) 1.79 2.29 5.08 4.77 5.21 0.62", "Ga 30 (4 O, was 5 O) 2.16 8.0 9.2 9.2 9.6 0.78", "O 86 (Ga3) 2.48 6.37 6.32 5.90 6.53 0.25", "O 78 (Ga2Zn) 2.76 5.73 6.22 5.90 6.39 0.48", "O 118 (Ga2Zn) 2.95 5.17 4.81 4.44 4.97 0.04", "O 115 (Ga2Zn) 3.00 5.11 3.72 3.44 3.86 0.52", "O 162 (Ga2Zn) 3.11 4.91 4.48 4.17 4.65 0.80", "O 155 (Ga2Zn) 3.20 5.56 5.44 5.09 5.60 0.92", "Zn 55 (4 O) 3.27 16.6 25.9 26.2 25.9 0.19", "Ga 23 (4 O) 3.31 9.9 -13.7 -13.6 -14.3 0.44", "Ga 24 (4 O) 3.34 -15.3 -18.4 -18.4 -19.2 0.20", "Zn 49 (4 O) 3.36 -10.4 20.5 21.0 20.8 0.57", "O 92 (GaZn3) 3.39 3.35 -2.23 -2.08 -2.29 0.80", "O 141 (Ga3) 3.51 4.88 6.10 5.73 6.27 0.58", "Ga 28 (4 O) 3.66 11.6 -10.2 -10.2 -10.6 0.74", "O 112 (Ga2Zn) 3.70 5.55 5.75 5.38 5.93 0.16", "Zn 67 (4 O) 3.70 13.2 -16.6 -16.9 -17.0 0.71"]}, "run_times": ["r²SCAN ground state, with core levels and field gradients, in VASP, 2 runs (167 to 168 atoms): 605 to 762 s each on 16 vCPUs (AMD EPYC).", "LAK ground state, with core levels and field gradients, in VASP (167 atoms): 407 s on 16 vCPUs (Intel Xeon).", "HSE06 ground state, with core levels and field gradients, in VASP (167 atoms): 3,423 s on 16 vCPUs (AMD EPYC)."]}